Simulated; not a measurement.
{"formula": "WBr3Cl", "space_group": "P-1", "property": "magnetic ordering temperature, exchange couplings and magnons", "method": {"name": "r²SCAN+U+rVV10 (U = 3 eV on W) fit to collinear orders' energies, with a classical Monte Carlo", "program": "The DFT code and UppASD 6.0.2", "known_error": "On oxides and fluorides with a U it was mostly too low, and came within a quarter of the measured ordering temperature for 7 of 9 in our first test but only 1 of 11 in a second, where it gave 0.1 to 2 times the measured one, and it was far too high for a ferromagnetic iodide."}, "notes": ["These values belong to the calculated collinear order, which may well not be the real one, and another order would have others.", "The couplings are from the energies of collinear orders, with the relaxed crystal held. 19 runs were made, in cells of up to 40 atoms. The k-meshes have 16 to 32 points.", "The model leaves out anisotropy, which can hold a collinear order against a small gain.", "The Curie–Weiss temperature is much rougher than an ordering temperature, and can have the wrong sign where couplings compete.", "A coupling's neighbours are the number of such pairs that an atom of its first site has, on average.", "With the same couplings, quantum spins S would have mean-field and Curie–Weiss temperatures (S + 1)/S times as large as these classical ones.", "With a U the couplings and magnons may still be too strong. Classical spins order too low, which can hide that in the temperature.", "The values leave out spin–orbit coupling.", "The remaining notes are on the crystal's structure and ground state.", "The magnetic orders were compared without spin–orbit coupling, which is strong on W, and can change which is lowest.", "r²SCAN+U+rVV10 can choose the wrong magnetic order, or give one to a crystal that really has none.", "With a U, an order of the d orbitals can distort a crystal far more than it really does."], "caution": "Some of these results are doubtful; see the notes after them.", "structure": {"cell": {"a": 7, "b": 7.121, "c": 7.302, "alpha": 103.99, "beta": 106.43, "gamma": 116.48}, "sites": [["W", "2i", 0.2493, 0.249, 0.0001], ["Br", "2i", 0.0347, 0.775, 0.3112], ["Br", "2i", 0.4619, 0.7233, 0.6895], ["Br", "2i", 0.4668, 0.7008, 0.1728], ["Cl", "2i", 0.0275, 0.8171, 0.8437]], "relaxed_in": "r²SCAN+U+rVV10 (U = 3 eV on W)", "starting_structure": "a calculated one, made by putting other elements into a structure from the Materials Project or the Crystallography Open Database and relaxing it with the learned potential PET-OMat"}, "values": {"neel_temperature_K": null, "mean_field_temperature_K": null, "curie_weiss_temperature_K": -24, "model_keeps_the_order": false, "magnon_bandwidth_meV": null, "mean_spins_with_what_they_induce_μB": {"W": 2.0}, "chief_couplings": [{"pair": "W–W", "distance_Å": 3.7, "neighbours": 1, "spins": "parallel", "J_meV": 5.9}, {"pair": "W–W", "distance_Å": 3.73, "neighbours": 1, "spins": "opposed", "J_meV": -12.4}, {"pair": "W–W", "distance_Å": 6.0, "neighbours": 1, "spins": "opposed", "J_meV": 0.5}, {"pair": "W–W", "distance_Å": 6.0, "neighbours": 1, "spins": "parallel", "J_meV": 0.25}, {"pair": "W–W", "distance_Å": 6.33, "neighbours": 2, "spins": "half opposed", "J_meV": 1.3}, {"pair": "W–W", "distance_Å": 7.0, "neighbours": 2, "spins": "parallel", "J_meV": 0.17}, {"pair": "W–W", "distance_Å": 7.12, "neighbours": 2, "spins": "opposed", "J_meV": 0.18}, {"pair": "W–W", "distance_Å": 7.3, "neighbours": 2, "spins": "opposed", "J_meV": 0.06}, {"pair": "W–W", "distance_Å": 7.38, "neighbours": 2, "spins": "parallel", "J_meV": -0.28}, {"pair": "W–W", "distance_Å": 7.43, "neighbours": 2, "spins": "opposed", "J_meV": -1.6}]}, "ground_state": {"method": "r²SCAN+U+rVV10", "program": "dft", "energy_above_hull_meV_per_atom": 35, "magnetic_order": "antiferromagnetic"}, "notes_on_the_results": {"notes": ["They are fitted to E = −Σ J e·e over pairs of unit vectors, so a positive J favours parallel spins. There are 11 couplings, out to 7.4 Å, which take in those of longer bonds. The fit misses the energies by 0.10 meV per spin, where those energies span 19 meV per spin. One of the orders lies 0.95 meV per spin below the calculated order.", "All of one atom's couplings add up to: W +20.6 meV. In such a sum each counts as positive where it favours this order. In the model, parallel spins lie 13 meV per spin above this order, with the structure held.", "Cooled in UppASD, the model ends in another collinear order, 0.94 meV per spin below this order. That gain is 8.4% of the cooled state's energy. In that state the W–W pairs at 6.33 Å that are parallel in this order have a mean cosine of −1.00, and the W–W pairs at 6.33 Å that are opposed in this order have a mean cosine of +1.00.", "In a classical Monte Carlo (UppASD) the cooled state orders at 24 K, against 87 K in mean field. Since that state isn't the collinear order that was calculated, neither of its temperatures is given as a value. In two directions or three the order has next to no stiffness against a slow twist, since its couplings are weak there, or cancel. The Monte Carlo's figure then rests on what little holds the order together, and on the shape of the sample that was simulated, so it isn't given as a value. Whether and where the real crystal orders would also depend on quantum fluctuations and on the anisotropy, which is left out.", "The remaining notes are on the crystal's structure and ground state.", "The crystal's relaxation began in space group C2/m with 10 atoms in the primitive cell, and didn't keep that symmetry.", "A U works against bonds between atoms of Mo or W, and favours moments in their place. In this crystal, atoms of Mo or W have moments, and their polyhedra share edges or faces. Not all such neighbours really bond. But if these do, their moments, their couplings and the gap may be false, and a form with shorter bonds may be more stable.", "The gap in r²SCAN+U+rVV10 may be too narrow, but a U on Mo or W can also open a gap in a crystal that is really a metal."]}, "run_times": {"this_property": ["r²SCAN+U+rVV10 single point, 19 runs (spin-polarised): from 15 s (20 atoms, 32 k-points) to 79 s (40 atoms, 16 k-points) on 16 vCPUs (Intel Xeon), summing to 15 min.", "UppASD, classical Heisenberg Monte Carlo temperature scan with the model's ground state (4 spins and 32 couplings per cell, supercells of some thousands of spins): 22 s on 16 vCPUs (AMD EPYC).", "Together these used 4.0 vCPU-hours."]}}